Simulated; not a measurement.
{"formula": "Tl2Ca2PuO6", "space_group": "C2/m", "property": "refractive index and optical absorption", "method": {"name": "r²SCAN by independent particles, moved to HSE06's gap, without excitons, local fields, phonons or spin–orbit coupling", "program": "dft", "known_error": "We have no test on magnets, and in our tests on 54 other crystals with direct gaps over 1.2 eV, it missed the refractive index measured below the gap by 3% on average."}, "notes": ["Spin–orbit coupling, which is left out, splits a partly filled f shell, and may change the gap and this spectrum markedly.", "The onsets share the error of HSE06's gap. We have no test on such magnets, and in our tests on four magnetic dioxides of actinides HSE06 missed the measured gap by 0.3 eV on average.", "Coordinates of k are in the reciprocal axes of the conventional cell.", "The remaining notes are on the crystal's structure and ground state.", "A partly filled 5f shell has several states in r²SCAN, and a calculation can end in one that is up to 0.1 eV per atom above the lowest, with another gap and another ranking of the magnetic orders.", "r²SCAN puts the filled 5f levels of plutonium too high and the empty ones too low, so the real gap may be much wider than r²SCAN's, as it was by 1.5 to 2 eV in our tests of three dioxides.", "r²SCAN can choose the wrong magnetic order, or give one to a crystal that really has none."], "caution": "Some of these results are doubtful; see the notes after them.", "structure": {"cell": {"a": 6.04, "b": 10.21, "c": 6.71, "beta": 108.37}, "sites": [["Tl", "4g", 0, 0.1667, 0], ["Ca", "4h", 0, 0.3377, 0.5], ["Pu", "2c", 0, 0, 0.5], ["O", "4i", 0.2331, 0, 0.3147], ["O", "8j", 0.202, 0.1485, 0.6636]], "relaxed_in": "r²SCAN", "starting_structure": "a calculated one from the Alexandria database"}, "values": {"refractive_index_at_long_wavelengths": 2.14, "electronic_permittivity": 4.58, "refractive_index_at_589_nm": 2.23, "refractive_index_at_589_nm_by_polarisation": {"at 27° from c": 2.15, "at 45° from a": 2.26, "along b": 2.28}, "birefringence_at_long_wavelengths": 0.112, "birefringence_at_589_nm": 0.13, "abbe_number": null, "onset_of_direct_absorption_at_1_per_μm_eV": 3.1, "onset_above_band_gap_eV": 0.88, "onset_of_direct_absorption_at_10_per_μm_eV": 4.05, "direct_absorption_at_589_nm_per_μm": 0, "efficiency_of_an_ideal_solar_cell_0.5_μm_thick_by_direct_absorption_percent": 4.7}, "ground_state": {"method": "r²SCAN", "program": "dft", "energy_above_hull_meV_per_atom": 77, "magnetic_order": "ferromagnetic", "kind_of_order_is_decided_in_this_method": false}, "notes_on_the_results": {"notes": ["Every transition is moved up by 1.44 eV, which makes the least direct gap 2.33 eV, as in HSE06. The band gap in HSE06 is 2.22 eV, and without phonons nothing is absorbed between the two.", "The transition across r²SCAN's least direct gap, at the zone-boundary point k = (0, 1, 0.5), is forbidden or nearly so: its Kane energy 2|p|²/m is under 0.01 eV. The first transition at that point whose mean Kane energy is 1 eV or more lies 2.45 eV higher.", "Direct absorption that is under 1 per μm, but can still matter in a thick piece, begins at the least direct gap of 2.33 eV.", "Some polarisation reaches 1 per μm at 2.58 eV, but from 2.72 to 3.04 eV none does, and only at 3.19 eV do they all. The first polarisation lies along b and the last along b, 0° apart. In between, the strongest absorption falls back to 0.00 per μm, at 2.89 eV.", "Up to 9 eV, the mean ε₂, smoothed by 0.1 eV, has peaks of 5.3 at 5.4 eV, 5.8 at 6.2 eV and 6.4 at 7.2 eV.", "The mean index rises by 0.0827 from 656 to 486 nm, for an Abbe number of 14.9, which doesn't count, since the crystal absorbs at or near those wavelengths.", "Sunlight (AM1.5G) offers 10.3 mA/cm² above the band gap of 2.22 eV, of which a film 500 nm thick on a mirror, with no reflection at its front, absorbs 2.7 by direct transitions. With only the radiative loss of a perfect absorber with that gap, a film's efficiency would be 4.7%. That is as uncertain as the absorption near the edge.", "The shift exceeds the gap that it corrects, so the strength of the absorption near the edge is uncertain. Where that absorption is strong, the index is uncertain too, even at long wavelengths. In a magnet one shift for all transitions is crude, and those within an ion's own shell, which colour many such crystals, are missing. With Tl and Pu, spin–orbit coupling could lower the edge by anything from almost nothing to about 1.2 eV, and no value from this spectrum is corrected for that. If p, d or f levels of Tl and Pu form a band edge, spin–orbit coupling mixes them, which can brighten a weak or forbidden transition, though not one that parity forbids, and can shrink the spread between polarisations. r²SCAN misplaces the f levels of Pu, so the transitions from or to them are unreliable.", "A weaker band lies below the main absorption, and the onset at 1 per μm may be either's.", "The remaining notes are on the crystal's structure and ground state.", "The ground state's moments on plutonium are the spins alone, without the orbital moments that spin–orbit coupling brings. The real moments on plutonium, and their order, may be quite different, or they may vanish.", "The magnetic order is undecided, since the lowest states are too close to rank with confidence.", "The gap depends on the order: in r²SCAN and on the same k-points, another state, with opposed spins and no net moment, has a gap that is 0.12 eV wider."]}, "run_times": {"this_property": ["HSE06 single point with band energies, 2 runs (11 atoms, 36 k-points, bands at 3 k-points, spin-polarised): 2.5 to 8.8 min each on 16 vCPUs (Intel Xeon).", "PBEsol+U single point, 2 runs (11 atoms, 18 k-points, spin-polarised): 5 s each on 4 vCPUs (AMD EPYC).", "PBEsol+U search for the lowest filling of the orbitals (11 atoms, 18 k-points, spin-polarised, light settings): 26 s on 4 vCPUs (AMD EPYC).", "r²SCAN single point with independent-particle optics, 2 runs (11 atoms, 192 k-points, spin-polarised): 1.7 min (1 k-point for the optics, 38 empty bands) and 3.1 min (62 empty bands, k·p interpolation between the k-points) on 16 vCPUs (Intel Xeon).", "Together these used 4.3 vCPU-hours."]}}